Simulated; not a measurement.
{"formula": "CuIrTe4", "space_group": "C2/m", "property": "Bader charges", "method": {"name": "r²SCAN+rVV10, with Bader's analysis of the density", "program": "our DFT code", "known_error": "In our tests on over 100 crystals, our DFT code's and VASP's mean charges of an element differed by 0.01 e in the median, and by about 0.3 e at most, in perchlorates, where our DFT code's match a calculation with all the electrons."}, "notes": ["A Bader charge is not an oxidation state: in a salt it's usually smaller, and in an alloy it also counts how the atoms share the space.", "Our own script averages the atoms' charges, and gives any maximum of the density on a bond between two like atoms of a non-metal or metalloid to those atoms.", "Electrons between the atoms, as in an electride, count as an atom's unless the density has a maximum there.", "The values leave out spin–orbit coupling."], "structure": {"cell": {"a": 12.417, "b": 3.988, "c": 6.997, "beta": 122.8}, "sites": [["Cu", "2a", 0, 0, 0], ["Ir", "2d", 0, 0.5, 0.5], ["Te", "4i", 0.1192, 0, 0.4343], ["Te", "4i", 0.3576, 0, 0.055]], "relaxed_in": "r²SCAN+rVV10", "starting_structure": "a calculated one from the Alexandria database"}, "values": {"mean_charges_e": {"Cu": 0.16, "Ir": -0.39, "Te": 0.06}, "mean_basin_volumes_Å3": {"Cu": 14.4, "Ir": 20.2, "Te": 27.8}}, "ground_state": {"method": "r²SCAN+rVV10", "program": "our DFT code", "energy_above_hull_meV_per_atom": 42, "magnetic_order": "none"}, "run_times": {"this_property": ["Our DFT code, r²SCAN+rVV10 single point with Bader charges (6 atoms, 640 k-points): 14 s on 16 vCPUs (AMD EPYC)."]}}